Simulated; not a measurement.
{"formula": "Sc4AuC2S", "space_group": "P-6m2", "property": "optical response and colour of a metal", "method": {"name": "r²SCAN", "program": "dft", "known_error": "In our tests on 21 metals, its reflectance near 633 nm missed the measured one by 4 percentage points in the median, but by 19 to 28 in copper, TiN and AuAl₂, and in an earlier test by 38 in VN."}, "notes": ["The spectrum is that of independent particles, without local fields or spin–orbit coupling. The free electrons' damping isn't calculated, but taken as 0.1 eV. The transitions between bands are smeared by 0.1 eV, and their lifetimes, which would smooth peaks and dips, are left out.", "A reflectance is a flat surface's at normal incidence, and the colour is that of its mirror reflection in daylight. They and ε are means over polarisations. The film is free-standing and has that mean ε, and the sunlight is AM1.5G. The sphere is far smaller than the wavelength, and a value for a range is a mean over photon energy.", "These are the figures of the magnetic order that is given, and can change much with that order. The plasma energy and colour can be far off if the moments are false.", "The lowest plasmon is taken as the first energy at which ε₁ rises through zero with an ε₂ under 2, or under 5 if that zero is sharp. The strongest peak of energy loss can lie far higher. Over 8 eV ε₁ often grazes zero, so the plasmon can be many eV wide, and another zero could have counted. Its energy hasn't been tested against measurement."], "caution": "The crystal's structure or ground state is in some doubt; see the notes after the results.", "values": {"unscreened_plasma_energy_of_free_electrons_eV": 2.44, "least_unscreened_plasma_energy_over_polarisations_eV": 1.0, "polarisation_of_plasmon_and_onset": "across c", "lowest_plasmon_eV": 10.03, "interband_onset_eV": null, "reflectance_percent": {"450 nm": 49, "550 nm": 50, "633 nm": 46, "650 nm": 45}, "permittivity_at_633_nm": {"ε1": 19, "ε2": 15}, "interband_ε2": {"0.5 eV": 10, "0.75 eV": 13, "1 eV": 8.6, "1.25 eV": 5.5, "1.5 eV": 4.2, "2 eV": 16, "3 eV": 12, "5 eV": 7.0}, "colour_CIELAB": {"L*": 75, "a*": -3, "b*": 1, "C*": 3}, "sunlight_absorbed_by_an_opaque_piece_percent": 58, "daylight_through_a_10_nm_film_percent": 22, "width_of_hyperbolic_range_eV": 0.0, "absorption_of_a_small_sphere_in_water_um2_per_um3": {"400 to 700 nm": 13, "700 to 1350 nm": 4.3}, "mean_interband_ε2_from_800_to_2500_nm": 8.5}, "structure": {"cell": {"a": 3.428, "c": 12.628}, "sites": [["Sc", "2g", 0, 0, 0.3609], ["Sc", "2h", "1/3", "2/3", 0.1694], ["Au", "1a", 0, 0, 0], ["C", "2i", "2/3", "1/3", 0.2626], ["S", "1d", "1/3", "2/3", 0.5]], "relaxed_in": "r²SCAN", "starting_structure": "a calculated one from the Open Quantum Materials Database"}, "ground_state": {"method": "r²SCAN", "program": "dft", "energy_above_hull_meV_per_atom": 19, "magnetic_order": "ferromagnetic", "kind_of_order_is_decided_in_this_method": false}, "notes_on_the_results": {"notes": ["The free electrons' plasma energy is 2.44 eV (2.9 across c and 1.0 along c). The plasmon is given for light polarised across c, where the crystal conducts best. That polarisation's ε₁ first rises through zero at 0.59 eV, but with an ε₂ of 16 that is too damped to count as a plasmon. The lowest zero that is sharp, or has little loss, is the plasmon at 10.03 eV.", "Up to 8 eV, the mean ε₂ of the transitions between bands has local peaks of 21 at 2.3 eV, 7.9 at 4.2 eV and 8.2 at 5.6 eV. For light polarised across c, the ε₂ of the transitions between bands is already over 1 at 0.3 eV, the lowest energy that is looked at, so no onset is given. A clear window, in which it stays under 1 just above the plasmon, is looked for only where the plasmon lies under 5 eV.", "Between 0.5 and 5 eV, a small sphere of it in water absorbs with its most prominent peak at 3.56 eV, where its cross-section for each volume is 41 μm² per μm³ and ε is 0.08 + 6.9i for the polarisation that absorbs most. The sphere's plasmon needs ε₁ near −3.5 and a small ε₂.", "From 2.77 eV to 3.54 eV, ε₁ is negative for one polarisation and positive for another, and that is the widest of several such stretches. But to count as hyperbolic it has to be larger in size than ε₂ in both, and no such range is 0.05 eV wide. Within that stretch it comes nearest at 3.24 eV, where ε is 1.4 + 9.9i across c and −2.2 + 7.8i along c.", "The remaining notes are on the crystal's structure and ground state.", "The magnetic order is undecided, since a rougher run with opposed spins, which are slight within the atomic spheres, ended near or below parallel spins and wasn't followed up. DFT often gives a metal weak moments that the real one lacks, so this one's may not be real."]}, "run_times": {"this_property": ["r²SCAN single point with independent-particle optics (8 atoms, 900 k-points, 99 bands, k·p interpolation between the k-points, spin-polarised): 2.4 min on 4 vCPUs (AMD EPYC)."]}}